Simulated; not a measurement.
{"formula": "MnTa2S6", "space_group": "C2/m", "property": "lattice thermal conductivity", "of": {"temperature_K": 300}, "method": {"name": "the phonons' Boltzmann equation with three-phonon, four-phonon and isotope scattering but none by spins, and wave-like tunnelling between branches, on forces from r²SCAN+rVV10", "program": "The DFT code, phono3py 4.13 and FourPhonon 1.3, with our own scripts for the force constants", "known_error": "In our test of r²SCAN+rVV10 near 300 K on 14 crystals of layers or chains, and none of molecules, it was typically a factor of 1.4 from the measured value, and mostly too high. None of those was a metal or a magnet, or held hydrogen."}, "notes": ["The conductivity is a mean over directions, for the perfect lattice as it is at 0 K, whether or not that survives to this temperature.", "The force constants were fitted to the forces in 40 randomly displaced supercells, without the long-range forces of Born charges, for which the crystal's gap in r²SCAN+rVV10 is too narrow.", "Across weak bonds the value is the least sure: in three layered crystals, other random supercells moved it by 11 to 24%, and the ratio of the best direction to the worst by up to 37%.", "The strongest bonds set the cubic forces' share, which says little of a loosely held atom.", "The carriers' medians are weighted by the heat that each mode carries, and that of the free path needn't be the product of the other two. These medians follow whichever modes still carry the heat, so more scattering can raise them.", "The carriers' speed along a direction is only its part that way, and the figures that name no direction are of the mean.", "Branches are counted from the lowest at each wavevector.", "The phonons' mesh has 1,330 wavevectors, and a listed mode's share of the heat is that of all its equivalent wavevectors together. The modes nearest Γ also stand for the longer waves that the mesh misses, so their shares, and those of the lowest frequencies, depend on the mesh.", "Tunnelling between branches is in the conductivity, and is left out of the shares of the heat and of the medians.", "The grains' walls are taken to scatter every phonon. The values by axis within one grain include tunnelling.", "The crystal is taken as perfectly ordered, and any mixing of its elements on one kind of site, as in a solid solution, would usually lower the conductivity, and greatly if their masses differ widely.", "An element's sites are numbered in the order in which the structure lists them.", "The heat capacity and the diffusivity too are the vibrations' alone.", "Wavevectors q are in the reciprocal axes of the conventional cell.", "The values leave out spin–orbit coupling.", "The remaining notes are on the crystal's structure and ground state.", "r²SCAN+rVV10 can choose the wrong magnetic order, or give one to a crystal that really has none."], "caution": "The crystal's structure or ground state is in some doubt; see the notes after the results.", "values": {"conductivity_W_per_m_K": 16, "conductivity_by_axis_W_per_m_K": {"a": 2.7, "b": 29, "c": 11}, "principal_conductivities_W_per_m_K": [2.3, 16, 29], "isotopically_pure_conductivity_W_per_m_K": 16, "conductivity_in_100_nm_grains_W_per_m_K": 7.8, "conductivity_by_axis_within_one_100_nm_grain_W_per_m_K": {"a": 1.0, "b": 16, "c": 4.3}, "frequency_below_which_heat_is_carried_in_100_nm_grains_cm-1": {"50%": 67, "90%": 188}, "percent_of_heat_by_the_lowest_three_branches_in_100_nm_grains": 62, "lattice_thermal_diffusivity_mm2_per_s": 8.4, "isochoric_heat_capacity_MJ_per_m3_K": 1.87, "heat_carriers": {"median_free_path_nm": 100, "median_speed_km_per_s": 2.8, "median_lifetime_ps": 33, "percent_of_heat_capacity_that_carries_half_the_heat": 1.6}, "heat_carriers_along_the_best_direction": {"median_speed_km_per_s": 2.7, "median_lifetime_ps": 25, "percent_of_heat_capacity_that_carries_half_the_heat": 1.5}, "heat_carriers_along_the_worst_direction": {"median_speed_km_per_s": 1.2, "median_lifetime_ps": 79, "percent_of_heat_capacity_that_carries_half_the_heat": 0.18}, "frequency_below_which_heat_is_carried_cm-1": {"50%": 51, "90%": 114}, "percent_of_heat_by_frequency_cm-1": {"0 to 40": 34, "40 to 60": 22, "60 to 80": 20, "80 to 100": 10, "100 to 120": 4, "120 to 140": 1, "140 to 160": 1, "160 to 180": 1, "180 to 200": 0, "over 200": 5}, "percent_of_heat_by_branch": {"1": 18, "2": 25, "3": 33, "4": 9, "5": 6, "6": 1, "7 to 27": 9}, "modes_that_carry_the_most_heat": [{"branch": 3, "at": "q = (1/5, 0, 0)", "equivalent_wavevectors": 2, "frequency_cm-1": 22, "speed_km_per_s": 4.7, "lifetime_ps": 290, "percent_of_heat": 2.9}, {"branch": 3, "at": "q = (0, 0, 1/7)", "equivalent_wavevectors": 2, "frequency_cm-1": 29, "speed_km_per_s": 5.3, "lifetime_ps": 190, "percent_of_heat": 2.2}, {"branch": 3, "at": "q = (1/5, 1/19, −1/7)", "equivalent_wavevectors": 4, "frequency_cm-1": 34, "speed_km_per_s": 5.5, "lifetime_ps": 84, "percent_of_heat": 1.9}, {"branch": 3, "at": "q = (0, 1/19, 0)", "equivalent_wavevectors": 2, "frequency_cm-1": 32, "speed_km_per_s": 5.8, "lifetime_ps": 110, "percent_of_heat": 1.5}, {"branch": 3, "at": "q = (1/5, 1/19, 0)", "equivalent_wavevectors": 4, "frequency_cm-1": 34, "speed_km_per_s": 5.3, "lifetime_ps": 66, "percent_of_heat": 1.4}, {"branch": 2, "at": "q = (1/5, 1/19, 0)", "equivalent_wavevectors": 4, "frequency_cm-1": 24, "speed_km_per_s": 3.6, "lifetime_ps": 120, "percent_of_heat": 1.2}, {"branch": 2, "at": "q = (0, 1/19, 1/7)", "equivalent_wavevectors": 4, "frequency_cm-1": 28, "speed_km_per_s": 3.7, "lifetime_ps": 120, "percent_of_heat": 1.1}, {"branch": 3, "at": "q = (0, 1/19, 1/7)", "equivalent_wavevectors": 4, "frequency_cm-1": 38, "speed_km_per_s": 4.8, "lifetime_ps": 55, "percent_of_heat": 0.9}], "heat_capacity_weighted_anharmonic_linewidth_percent_of_frequency": 0.97, "cubic_forces_at_classical_thermal_displacements_percent_of_harmonic": 14, "four_phonon_percent_of_heat_carrying_phonons_scattering": 4, "tunnelling_percent_of_conductivity": 1}, "structure": {"cell": {"a": 12.085, "b": 3.288, "c": 9.954, "beta": 117.39}, "sites": [["Mn", "2a", 0, 0, 0], ["Ta", "4i", 0.3195, 0, 0.7088], ["S", "4i", 0.0086, 0, 0.2345], ["S", "4i", 0.2123, 0, 0.124], ["S", "4i", 0.3371, 0, 0.4584]], "relaxed_in": "r²SCAN+rVV10", "starting_structure": "a calculated one from the Alexandria database"}, "ground_state": {"method": "r²SCAN+rVV10", "program": "dft", "energy_above_hull_meV_per_atom": 48, "magnetic_order": "antiferromagnetic"}, "notes_on_the_results": {"notes": ["The direction of the lowest principal value lies 9° from a.", "The forces are those of the antiferromagnetic state that was calculated, at 0 K. Its spins then have less symmetry than the crystal, so the fit averages the force constants over their domains, and misses the harmonic forces by 2.9%. Heat that the spins carry is left out, and so is their scattering of phonons. That scattering would lower the lattice's part, above all where the spins are disordered. In our test at 300 K, MnF₂, MnO and MnTe, and NiO and Fe₂O₃ with a U, came out at 0.7 to 1.4 times their measured conductivities, but Cr₂O₃ at 3.4 times.", "The conductivity would be 4% higher without four-phonon scattering, and 5% lower in the relaxation-time approximation.", "Our own correction for the longest sound waves, which phono3py's mesh samples poorly, gives 8% of the conductivity.", "By the fitted force constants, the lowest optical mode at Γ is 73 cm⁻¹, moving the atoms mostly along b, with 78% of its kinetic energy on Ta and 22% on S (15% on S2); and the lowest mode of the waves that double the cell, at q = (1, 0, 1/2), is 28 cm⁻¹, moving the atoms mostly along b, with 62% of its kinetic energy on Ta and 30% on S (11% on S3 and 10% on S1). Under 40 cm⁻¹ the fit can be off by tens of cm⁻¹, and can hide a weak instability. A mode can be low because its atoms are heavy, so these shares needn't show which atom is held most loosely.", "A separate calculation of its harmonic spectrum, by frozen waves, found no imaginary mode at its own wavevectors.", "The remaining notes are on the crystal's structure and ground state.", "Another structure of this formula, one from Alexandria in space group C2/m too but with its atoms arranged differently, lies 15 meV per atom below the crystal.", "A non-collinear magnetic order, of which none was calculated, is likely to be lower.", "The ground state's band edges weren't searched for again with spin–orbit coupling, so its gap with that may be too wide.", "Calculated moments can open a gap as narrow as this crystal's in one that is really a metal, as r²SCAN's do in TaSe₂, though a real gap may also be wider."]}, "run_times": {"this_property": ["Drawing of randomly displaced supercells: 2 s on 4 vCPUs (AMD EPYC).", "r²SCAN+rVV10 single point, 42 runs (spin-polarised): from 95 s (108 atoms, 8 k-points) to 21 min (180 atoms, 12 k-points) on 16 vCPUs, summing to 3.0 h.", "r²SCAN+rVV10 single point, 2 runs (180 atoms, 18 k-points, spin-polarised): 5.6 to 9.6 min each on 32 vCPUs (Intel Xeon).", "phono3py and FourPhonon, phonon Boltzmann transport with three-phonon scattering and randomly sampled four-phonon processes, after a fit of force constants to given forces (9 atoms, 1,330 three-phonon q-points): 7.7 min on 16 vCPUs (AMD EPYC).", "Together these used 58 vCPU-hours."]}}